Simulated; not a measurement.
{"series": "The (22-47)[1-100] symmetric tilt boundary in hcp crystals", "what_changes": "the crystal", "about": "These values are gathered from the members' own records, and the series may have further members that aren't given here. A pair of members is compared in the methods that have both. The methods disagree on it if two put it in opposite orders, each by more than any stated margin, and it's otherwise too close to tell if one is within that margin. Signs are counted likewise. A percentage is null where the mean size is within the margin. Agreement between methods doesn't show that they're right.", "quantities": [{"quantity": "the boundary's energy, in J/m²", "methods_and_checks": [{"for": ["Co"], "about": "DFT at 0 K in the DFT code, on the lowest form that a search with potentials found, but for any that was set aside. The parted faces keep the boundary's repeat, with no larger reconstruction, and may keep part of the boundary. This sort missed its lab check, of clean boundaries in metals. The median of three of our higher-energy boundaries stood for a polycrystal. The energies were measured hot, and ours are at 0 K. Works of separation are unchecked."}, {"for": ["Ru"], "about": "DFT at 0 K in the DFT code, on the lowest form that a search with potentials found, but for any that was set aside. r²SCAN relaxed it, and PBEsol and RPBE are single points, scaled to their own bulk volumes. The parted faces keep the boundary's repeat, with no larger reconstruction, and may keep part of the boundary. This sort missed its lab check, of clean boundaries in metals. The median of three of our higher-energy boundaries stood for a polycrystal. The energies were measured hot, and ours are at 0 K. Works of separation are unchecked."}], "members": [{"member": "Co"}, {"member": "Ru", "r²SCAN": 2.109, "PBEsol": 2.267, "RPBE": 1.931}]}, {"quantity": "the work of separation, in J/m²", "methods_and_checks": [{"for": ["Co"], "about": "DFT at 0 K in the DFT code, on the lowest form that a search with potentials found, but for any that was set aside. The parted faces keep the boundary's repeat, with no larger reconstruction, and may keep part of the boundary. This sort missed its lab check, of clean boundaries in metals. The median of three of our higher-energy boundaries stood for a polycrystal. The energies were measured hot, and ours are at 0 K. Works of separation are unchecked."}, {"for": ["Ru"], "about": "DFT at 0 K in the DFT code, on the lowest form that a search with potentials found, but for any that was set aside. r²SCAN relaxed it, and PBEsol and RPBE are single points, scaled to their own bulk volumes. The parted faces keep the boundary's repeat, with no larger reconstruction, and may keep part of the boundary. This sort missed its lab check, of clean boundaries in metals. The median of three of our higher-energy boundaries stood for a polycrystal. The energies were measured hot, and ours are at 0 K. Works of separation are unchecked."}], "members": [{"member": "Co"}, {"member": "Ru", "r²SCAN": 4.92, "PBEsol": 5.27, "RPBE": 4.1}]}, {"quantity": "the excess volume, in Å³/Å²", "methods_and_checks": [{"for": ["Co"], "about": "DFT at 0 K in the DFT code, on the lowest form that a search with potentials found, but for any that was set aside. The parted faces keep the boundary's repeat, with no larger reconstruction, and may keep part of the boundary. This sort missed its lab check, of clean boundaries in metals. The median of three of our higher-energy boundaries stood for a polycrystal. The energies were measured hot, and ours are at 0 K. Works of separation are unchecked."}, {"for": ["Ru"], "about": "DFT at 0 K in the DFT code, on the lowest form that a search with potentials found, but for any that was set aside. r²SCAN relaxed it, and PBEsol and RPBE are single points, scaled to their own bulk volumes. The parted faces keep the boundary's repeat, with no larger reconstruction, and may keep part of the boundary. This sort missed its lab check, of clean boundaries in metals. The median of three of our higher-energy boundaries stood for a polycrystal. The energies were measured hot, and ours are at 0 K. Works of separation are unchecked."}], "members": [{"member": "Co"}, {"member": "Ru", "r²SCAN": 0.32}]}]}